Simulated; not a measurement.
{"formula": "MgCl2·2H2O", "space_group": "C2/m", "property": "effective masses", "method": {"name": "r²SCAN+rVV10 without spin–orbit coupling or phonons, as the bare bands' conductivity masses, averaged over each edge's carriers at 300 K", "program": "The DFT code and BoltzTraP2 26.3.1", "known_error": "In our tests against HSE06 with spin–orbit coupling, r²SCAN's mean masses were 8% off for the electrons of 12 semiconductors and 13% off for the holes of nine, which were mostly too light."}, "notes": ["A carrier's mass is the harmonic mean over directions.", "The distance to the next band is the least at one k-point, among the states within 0.1 eV of the edge.", "The remaining notes are on the crystal's structure and ground state.", "The gap in r²SCAN+rVV10 is typically 20 to 30% too narrow, by our tests."], "values": {"electron_mass_mₑ": 0.42, "electron_masses_by_direction_mₑ": {"at 38° from the normal to the bc plane": 0.4, "along b": 0.4, "at 38° from c": 0.46}, "electron_density_of_states_mass_mₑ": 0.41, "effective_density_of_conduction_states_at_300_K_per_cm3": 6.7e+18, "conduction_bottom_at": "Γ", "distance_to_the_next_conduction_band_eV": 1.81, "hole_mass_mₑ": 1.9, "hole_masses_by_direction_mₑ": {"at 31° from a": 0.85, "at 31° from the normal to the ab plane": 2.8, "along b": 14}, "hole_density_of_states_mass_mₑ": 3.0, "effective_density_of_valence_states_at_300_K_per_cm3": 1.3e+20, "valence_top_at": "Γ", "distance_to_the_next_valence_band_eV": 0.14}, "structure": {"cell": {"a": 7.2, "b": 8.464, "c": 3.627, "beta": 98.17}, "sites": [["Mg", "2a", 0, 0, 0], ["O", "4g", 0, 0.2385, 0], ["H", "8j", 0.0836, 0.3072, 0.1628], ["Cl", "4i", 0.2451, 0, 0.5536]], "relaxed_in": "r²SCAN+rVV10", "starting_structure": "a measured one from the Crystallography Open Database"}, "ground_state": {"method": "r²SCAN+rVV10", "program": "dft", "energy_above_hull_meV_per_atom": 0, "magnetic_order": "none"}, "run_times": {"this_property": ["r²SCAN+rVV10 single point with band energies, 5 runs (9 atoms, 96 k-points): from 6 s (bands at 140 k-points) to 7 s (bands at 320 k-points) on 16 vCPUs (AMD EPYC), summing to 33 s.", "BoltzTraP2, band interpolation and Boltzmann transport (9 atoms, 6 bands, 660 irreducible k-points): 12 s on 4 vCPUs (AMD EPYC).", "Together these used 9.6 vCPU-minutes."]}}